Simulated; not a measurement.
{"title": "Selective deposition: binding and first reactions of Ru(tmm)(CO)₃ [tricarbonyl(trimethylenemethane)ruthenium] on α-cristobalite SiO₂(101) with 4.9 Si–H per nm²", "notation": "A star marks what is bound to the surface. ·H marks a molecule or ligand that has taken up a hydrogen. tmm is trimethylenemethane and CO is carbonyl.", "series": [{"series": "Selective deposition: Ru(tmm)(CO)₃ [tricarbonyl(trimethylenemethane)ruthenium] on each surface", "what_changes": "the surface"}, {"series": "Selective deposition: each precursor on α-cristobalite SiO₂(101) with 4.9 Si–H per nm²", "what_changes": "the precursor"}], "method": {"slab": "The slab was cut from the bulk crystal, with two sheets of tetrahedra. Its lowest layers are held at the bulk's places, and their cut bonds are capped with H. Its top was annealed with the learned potential PET-MAD-S 1.6, and r²SCAN+rVV10 then chose among several forms. For this record DFT relaxed all but the 40 held atoms of the slab's 104 (Si₃₂H₁₆O₅₆), in a periodic cell of 12.86 by 12.86 Å at 99° (1.63 nm²) that is 27.5 Å high.", "dft": "Plane-wave PAW DFT, with a cutoff of 540 eV (around which the plane waves fade out), the Γ point alone, Gaussian smearing of 0.01 eV and a dipole correction. Each gas is one molecule in a box, at the same cutoff. Structures were converged on r²SCAN+rVV10's own forces, to 0.03 eV/Å unless a doubt says otherwise, by our optimiser, in which a learned potential only chooses the next point. Each energy is then a single point with a search for lower electronic states, magnetic ones included. The values in HSE06-D3(BJ), optB88-vdW, rev-vdW-DF2 and ωB97M-V are such single points on r²SCAN+rVV10's structures, and not those methods' own minima or saddles.", "search_for_poses": "Poses of the whole molecule were proposed by the learned potential PET-MAD-S 1.6.0 and another learned potential, from 240 starts and by brief heating. DFT relaxed 6 of the lowest. The bound state is the lowest that stayed whole, of those and of the reactions' own starts, and a lower one may exist.", "search_for_reactions": "The sorts of reaction were chosen by rule, from the molecule's groups and the face's sites. Each was searched with the potential PET-MAD (PET-MAD-S 1.6, learned from r²SCAN without spin), with D3(BJ) added, from many docked starts at a few sites of each kind and from the lowest poses, by climbing from half-made bonds and by driving them. A second search with a learned potential proposed further paths. DFT followed the likeliest paths of the likeliest sorts, going by their tops and by how firmly their products are held. A product is its own path's, where one was joined, and a lower one may lie at another site. A saddle has a negative curvature in DFT, and was followed down on both sides. No barrier was searched for between the gas, the bound state and a path's own start. A lower path, or another reaction altogether, may exist.", "warnings": "The optimiser's points go through the program's interface for dynamics, which can warn of a trajectory's energy whenever the search jumps to an unrelated structure. A real change of electronic state at a given structure shows against its single point, and is then listed as a doubt.", "states": "All of these are r²SCAN+rVV10's, unless a key names another method. An atom's number is its place in the cell, and a bonded neighbour is any atom within about 1.3 times the sum of the covalent radii, which at a saddle can be a mere contact. Energies count from the surface before the step, with any arriving gas far away. An imaginary wavenumber is from DFT's curvature along a direction that the optimiser's model gave, so its size is a lower limit. A slab's gap and edges are those of the whole thin slab at its k-points, surface states and underside included, so they aren't the material's own. Where a molecule has no bound empty level, its LUMO is a state of its box. The dipole is the whole cell's, and is positive where its positive end is on top. Lists of vibrations hold the other atoms still, and so can give a smaller imaginary one. Positions are those of the molecule and the atoms that hold it, with the vacuum along +z."}, "known_errors": ["This method's transition states missed our check against measurements: r²SCAN+rVV10 put 18 of 19, mostly of small molecules on silicon and metals, lower against the gas than experiments do, and was off by 0.38 eV on average (76% of their mean size, or 3.7 decades in a rate at 250 °C), and rev-vdW-DF2 by 0.30 eV (59%). A second check judged r²SCAN+rVV10's mean errors by pass marks that we fixed beforehand. Its measurements are mostly of small molecules, and its desorptions mostly of weakly bound ones, near 200 K. The 55 free-energy barriers to desorption from metals were 22% off, mostly too high, which passes, but is no better than guessing one value for all (rev-vdW-DF2 was 30% off, mostly too low, and misses). Without Au and Ag r²SCAN+rVV10's error is 32%, which would miss. The 31 on bare oxides and graphite were 18% off, which passes (rev-vdW-DF2 was 29% off, and misses). The 20 prefactors of desorption were 1.5 decades off, mostly too high, which only just passes, but is no better than guessing one value for all. The 16 free-energy barriers to a first reaction on metals were 26% off, mostly too low, which misses (rev-vdW-DF2 was 26% off, mostly too low, and misses). The 14 free-energy barriers to a layer's decomposition on metals were 51% off, mostly too high, which misses, and is no better than guessing one value for all (rev-vdW-DF2 was 50% off, and misses). The worst was four times too high, in a perfect layer that left its fragments no free site, and 3 more layers gave no value. The 10 chances that a precursor reacts at a collision were 4.2 decades off, too high in 8, which misses, and is no better than guessing one value for all (rev-vdW-DF2 was 4.0 decades off, too high in 8, and misses). About half of those references are our estimates from the dose that saturates a face, whereas the calculation is for its best site. The 12 chances that H₂ or CH₄ reacts at a collision with a metal were 1.6 decades off, too high in 12, which passes (rev-vdW-DF2 was 1.0 decades off, too high in 10, and passes). The 43 full layers' densities were 27% off, which misses. On metals the outcome was right for 42 of 43 molecules that react on heating, and 18 of 27 that leave whole, which misses. Another 5 of its slowest cases hadn't ended. No rate was checked for a precursor of Mo, Ru or Hf, on a native oxide, or for any precursor on a layer.", "In r²SCAN+rVV10, 39 bound states moved by 0.02 eV on average (1% of the binding), and by 0.2 eV at most. The tops of 34 fastest reactions moved by 0.11 eV (11% of the barrier): four were lower by 0.1 to 0.5 eV, and three were higher, the worst by 0.8 and 1.2 eV. Once a slower reaction's top fell by 0.5 eV, which made it the fastest. Both searches share their potentials and their rules for sites, so they can miss the same path.", "Outside the rates, energies are electronic ones, extrapolated to no smearing, with no zero-point, thermal or entropy terms and no spin–orbit coupling. They hold for this slab and coverage, and the slab's size wasn't varied for this case.", "The face is one ideal slab, without steps, defects or impurities other than any that its description names, and it carries one such molecule in each cell.", "These are calculated steps on ideal slabs, and no forecast of whether or where a film grows, even where the methods agree. A rule that we built on such steps called 22 of 50 published cases of selective deposition rightly (44%), where always saying “no selectivity” gets 25."], "binding": {"value": {"quantity": "adsorption energy, which is negative where it binds. With its sign turned it's the barrier to desorption, if none lies in the way of adsorption", "eV": {"r²SCAN+rVV10": -0.43, "HSE06-D3(BJ)": -0.5, "optB88-vdW": -0.55, "rev-vdW-DF2": -0.35, "ωB97M-V": -0.47}, "agreement": "The slab's 5 methods with dispersion agree on the sign, and span 0.20 eV, or 47% of r²SCAN+rVV10's value."}, "relaxed_poses_above_the_lowest_in_r²SCAN+rVV10_eV": "0.00, 0.00, 0.02, 0.02, 0.02, 0.02. These are the relaxations' own energies, before any search for a lower magnetic state.", "held_by": "no bond or hydrogen bond, going by distances", "shortest_distances_Å": {"its H to the face's H": 2.33}, "states": {"the surface alone": {"bonded_neighbours_Å": {"Si81": "H101 1.47, O85 1.62, O78 1.62, O57 1.62", "H100": "Si76 1.47"}, "bader_charges_e": {"Si81": 3.24, "H100": -0.71}, "gap_eV": {"r²SCAN+rVV10": 7.39, "HSE06-D3(BJ)": 8.55}, "band_edges_from_the_vacuum_eV": {"r²SCAN+rVV10": {"highest_filled": -8.14, "lowest_empty": -0.74}, "HSE06-D3(BJ)": {"highest_filled": -8.93, "lowest_empty": -0.38}}, "dipole_e_Å": 0.07}, "the free molecule": {"bonded_neighbours_Å": {"Ru105": "C118 1.91, C116 1.91, C120 1.91, C107 2.08, C106 2.24, C109 2.24, C108 2.24", "H111": "C106 1.08", "O119": "C118 1.14"}, "bader_charges_e": {"Ru105": 0.9, "H111": 0.03, "O119": -1.19}, "homo_lumo_gap_eV": {"r²SCAN+rVV10": 5.03, "HSE06-D3(BJ)": 5.85}}, "the bound molecule": {"bonded_neighbours_Å": {"Si81": "H101 1.47, O85 1.62, O78 1.62, O57 1.62", "H100": "Si76 1.47", "Ru105": "C118 1.91, C120 1.91, C116 1.91, C107 2.08, C108 2.24, C109 2.24, C106 2.25", "H111": "C106 1.08", "O119": "C118 1.15"}, "bader_charges_e": {"Si81": 3.24, "H100": -0.71, "Ru105": 0.9, "H111": 0.03, "O119": -1.2, "sum over the atoms from the gas": -0.01}, "gap_eV": {"r²SCAN+rVV10": 4.96, "HSE06-D3(BJ)": 5.8}, "dipole_e_Å": 0.19}}, "vibrations": {"method": "r²SCAN+rVV10, harmonic, with imaginary wavenumbers written as negative", "moving_atoms": "C7H6O3Ru", "zero_point_energy_less_the_reactants_eV": 0.01, "wavenumbers_per_cm": [3226, 3223, 3222, 3131, 3128, 3127, 2107, 2044, 2029, 1506, 1493, 1492, 1369, 1368, 1046, 1045, 989, 966, 927, 900, 896, 824, 822, 795, 764, 570, 555, 554, 487, 485, 475, 472, 469, 440, 433, 431, 392, 352, 349, 109, 108, 97, 96, 84, 79, 52, 34, 32, 29, 17, 15]}, "positions_Å": "O57 5.33 11.02 11.74; Si76 10.44 13.68 12.33; O78 3.85 13.07 12.40; Si81 5.17 12.22 12.82; O85 6.47 13.17 12.82; H100 10.49 14.20 13.71; H101 5.00 11.69 14.18; Ru105 7.44 14.21 16.60; C106 8.80 15.87 15.95; C107 8.68 15.70 17.36; C108 9.26 14.49 17.87; C109 7.41 16.03 17.91; H110 8.28 16.70 15.48; H111 9.70 15.53 15.45; H112 9.11 14.24 18.91; H113 10.17 14.12 17.42; H114 7.22 15.82 18.95; H115 6.86 16.87 17.48; C116 8.14 12.82 15.50; O117 8.61 11.98 14.88; C118 5.93 14.69 15.52; O119 5.03 15.01 14.90; C120 6.49 13.06 17.80; O121 5.94 12.39 18.55"}, "reactions": [{"sort": "loss of its CO to the gas", "equation": "Ru(tmm)(CO)₃ → Ru(tmm)(CO)₂* + CO", "outcome": "DFT joined no sound path from the reactants to the product. A further search near the proposed top found a saddle.", "doubts": ["Some of these results are doubtful; see the notes after them."], "values": [{"quantity": "barrier, from the bound molecule to the highest saddle", "eV": {"r²SCAN+rVV10": 1.89, "HSE06-D3(BJ)": 1.88, "optB88-vdW": 1.79, "rev-vdW-DF2": 1.9, "ωB97M-V": 1.67}, "agreement": "The slab's 5 methods with dispersion span 0.23 eV, or 12% of r²SCAN+rVV10's value."}, {"quantity": "energy of the highest saddle, from the reactants apart", "eV": {"r²SCAN+rVV10": 1.47, "HSE06-D3(BJ)": 1.38, "optB88-vdW": 1.24, "rev-vdW-DF2": 1.54, "ωB97M-V": 1.2}, "agreement": "The slab's 5 methods with dispersion agree on the sign, and span 0.34 eV, or 23% of r²SCAN+rVV10's value."}, {"quantity": "reaction energy with the by-product in the gas, from the reactants apart", "eV": {"r²SCAN+rVV10": 1.31, "HSE06-D3(BJ)": 1.18, "optB88-vdW": 1.11, "rev-vdW-DF2": 1.35, "ωB97M-V": 0.94}, "agreement": "The slab's 5 methods with dispersion agree on the sign, and span 0.41 eV, or 31% of r²SCAN+rVV10's value."}], "states": [{"state": "the saddle", "lengths_Å": {"Ru105–O87": 3.0, "Ru105–C116": 3.09}, "imaginary_wavenumber_per_cm": 61, "bonded_neighbours_Å": {"O87": "Si63 1.62, Si83 1.62", "Ru105": "C118 1.87, C120 1.89, C107 2.07, C109 2.12, C106 2.26, C108 2.29", "C116": "O117 1.13"}, "bader_charges_e": {"O87": -1.68, "Ru105": 0.83, "C116": 1.17}, "gap_eV": {"r²SCAN+rVV10": 2.99, "HSE06-D3(BJ)": 3.86}, "dipole_e_Å": 0.17}, {"state": "the surface after the step", "is": "a minimum", "lengths_Å": {"Ru105–O88": 2.43}, "bonded_neighbours_Å": {"O88": "Si64 1.65, Si84 1.65", "Ru105": "C118 1.88, C120 1.89, C107 2.07, C109 2.14, C106 2.25, C108 2.27"}, "bader_charges_e": {"O88": -1.66, "Ru105": 0.85}, "gap_eV": {"r²SCAN+rVV10": 3.67, "HSE06-D3(BJ)": 4.58}, "band_edges_from_the_vacuum_eV": {"r²SCAN+rVV10": {"highest_filled": -6.01, "lowest_empty": -2.35}, "HSE06-D3(BJ)": {"highest_filled": -6.5, "lowest_empty": -1.92}}, "dipole_e_Å": -0.11}], "vibrations_at_its_top": {"method": "r²SCAN+rVV10, harmonic, with imaginary wavenumbers written as negative", "moving_atoms": "C7H6O3Ru", "zero_point_energy_less_the_reactants_eV": -0.05, "wavenumbers_per_cm": [3219, 3217, 3206, 3125, 3119, 3114, 2147, 2049, 1992, 1506, 1504, 1488, 1384, 1357, 1051, 1043, 1018, 968, 959, 903, 863, 850, 804, 771, 749, 577, 563, 511, 505, 491, 474, 466, 435, 412, 341, 297, 221, 146, 121, 113, 106, 98, 87, 69, 60, 51, 44, 40, 30, 20, -66]}, "positions_Å": {"the saddle": "Si63 11.19 10.79 11.84; Si83 8.89 9.07 12.82; O87 10.22 10.00 12.87; Ru105 10.89 10.02 15.80; C106 10.07 8.12 16.70; C107 10.09 9.26 17.55; C108 9.17 10.30 17.28; C109 11.43 9.74 17.83; H110 10.83 7.35 16.84; H111 9.13 7.79 16.28; H112 9.22 11.22 17.86; H113 8.20 10.04 16.87; H114 11.54 10.66 18.38; H115 12.22 9.02 17.97; C116 8.58 11.84 14.84; O117 8.28 12.81 15.35; C118 12.44 9.20 15.14; O119 13.44 8.65 14.96; C120 11.56 11.79 15.66; O121 12.04 12.83 15.70", "the surface after the step": "Si63 11.17 10.82 11.81; Si83 8.89 9.10 12.84; O87 10.18 10.08 12.85; Ru105 14.60 7.15 15.25; C106 16.47 5.91 15.34; C107 15.49 5.63 16.33; C108 14.29 5.00 15.89; C109 15.26 6.74 17.24; H110 17.36 6.46 15.64; H111 16.59 5.24 14.51; H112 13.48 4.86 16.59; H113 14.35 4.30 15.07; H114 14.45 6.65 17.96; H115 16.11 7.33 17.56; C118 15.50 8.80 15.15; O119 16.13 9.76 15.25; C120 12.90 7.86 15.68; O121 11.90 8.28 16.04"}, "notes_on_the_results": {"doubts": ["Its saddle is that of one stage of the reaction, and wasn't joined to the reactants and the product, so a higher one may lie on the way."]}}, {"sort": "addition of the face's Si–H to its tmm ligand and its Ru", "equation": "Si–H* + Ru(tmm)(CO)₃ → Si–Ru(CO)₃(tmm·H)*", "reacting_bonds": {"where_the_path's_search_began": "at a SiH bonded to three O, with that group's own hydrogen", "bonds_to_form": ["H101–C106", "Ru105–Si81"], "bonds_to_break": ["Si81–H101"], "bonds_free_to_break_or_stay": ["Ru105–C106"]}, "outcome": "Two saddles were found on the path. The product has a lower form, which DFT relaxed from another start, and the way to it wasn't calculated. The reaction energy is that form's.", "values": [{"quantity": "barrier, from the bound molecule to the highest saddle", "eV": {"r²SCAN+rVV10": 2.61, "HSE06-D3(BJ)": 2.57, "optB88-vdW": 2.57, "rev-vdW-DF2": 2.55, "ωB97M-V": 2.79}, "agreement": "The slab's 5 methods with dispersion span 0.24 eV, or 9% of r²SCAN+rVV10's value."}, {"quantity": "energy of the highest saddle, from the reactants apart", "eV": {"r²SCAN+rVV10": 2.18, "HSE06-D3(BJ)": 2.07, "optB88-vdW": 2.02, "rev-vdW-DF2": 2.2, "ωB97M-V": 2.32}, "agreement": "The slab's 5 methods with dispersion agree on the sign, and span 0.30 eV, or 14% of r²SCAN+rVV10's value."}, {"quantity": "reaction energy with all the products on the surface, from the reactants apart", "eV": {"r²SCAN+rVV10": -0.91, "HSE06-D3(BJ)": -1.09, "optB88-vdW": -0.96, "rev-vdW-DF2": -0.77, "ωB97M-V": -1.08}, "agreement": "The slab's 5 methods with dispersion agree on the sign, and span 0.32 eV, or 35% of r²SCAN+rVV10's value."}], "states": [{"state": "saddle 2", "is": "a saddle", "energy_eV": 2.18, "lengths_Å": {"H101–C106": 1.67, "Ru105–Si81": 2.83, "Si81–H101": 1.76, "Ru105–C106": 3.32}, "angles_deg": {"Si81–H101–C106": 149, "Ru105–C106–H101": 35, "H101–Si81–Ru105": 50, "C106–Ru105–Si81": 64}, "imaginary_wavenumber_per_cm": 1454, "bonded_neighbours_Å": {"Si81": "O85 1.63, O78 1.63, O57 1.64, H101 1.76, Ru105 2.83", "H101": "Si81 1.76", "Ru105": "C120 1.86, C116 1.92, C118 1.93, C108 2.22, C109 2.22, C107 2.45, Si81 2.83", "C106": "H111 1.08, H110 1.08, C107 1.39"}, "bader_charges_e": {"Si81": 2.67, "H101": -0.15, "Ru105": 0.9, "C106": -0.15, "sum over the atoms from the gas": 0.0}, "gap_eV": {"r²SCAN+rVV10": 1.6, "HSE06-D3(BJ)": 2.37}, "dipole_e_Å": 0.21}, {"state": "the settled product", "bonded_neighbours_Å": {"Si81": "O85 1.63, O78 1.64, O57 1.64, Ru105 2.43", "H101": "C106 1.09", "Ru105": "C120 1.90, C116 1.91, C118 1.94, C109 2.26, C107 2.28, C108 2.34, Si81 2.43", "C106": "H101 1.09, H111 1.09, H110 1.09, C107 1.50"}, "bader_charges_e": {"Si81": 2.63, "H101": 0.02, "Ru105": 0.58, "C106": 0.05}, "gap_eV": {"r²SCAN+rVV10": 3.96, "HSE06-D3(BJ)": 4.79}, "dipole_e_Å": 0.61}]}], "rates": {"about": "Rates are by transition-state theory, from each named method's energies on r²SCAN+rVV10's structures, with a value for each temperature. The spread is the range of the methods' logarithms. rev-vdW-DF2 and optB88-vdW are close kin, so their agreement shows little. Gases are ideal, with their translation, rigid rotation, symmetry number and spin. Calculated vibrations are r²SCAN+rVV10's harmonic ones, of the whole molecule and of the surface's light atoms that it engages. A small imaginary one counts as real, and any under 50 cm⁻¹ is raised to that. Estimated vibrations come from a rule of ours, which turns a gas's rigid motions into soft vibrations and is fitted to calculated ones, so their prefactors are only typical ones. On 919 calculated states, most of them outside that fit, it misses the free energy's thermal part by 12% on average (about 13-fold in a rate at 280 °C), and by far more with bulky ligands, so it's shifted to match a like calculated state where there is one. Every site is taken to cover 0.2 nm², to match the calculated one, to ignore its neighbours and to trap each molecule that strikes it while it's empty. Desorption follows from that by detailed balance. “At once” marks a constant over kT/h, about 10¹³ s⁻¹, where this theory fails and no spread is given. A reaction's rate is how fast an unreacted site is converted for good, if that were its only reaction. A product can fall back until its by-product leaves, or until a further step uses it up, which is assumed to take a second. Only the time that a site spends unreacted is counted, so a rate can exceed that step's. The rate includes the wait for a molecule, so it can't exceed the collisions, and methods that all reach that limit may still differ on the barrier. Tunnelling, other conformers and a weakly bound molecule's free gliding are left out, so the spread isn't the whole error. These are single steps on an ideal face, and not rates of growth.", "celsius": [150, 250, 350, 450], "gas_pressure_Pa": 10, "log10_collisions_with_a_site_per_second": [4.2, 4.2, 4.1, 4.1], "the_whole_molecule": {"vibrations": "calculated", "entropy_of_adsorption_J_per_mol_K_at_250_C_and_1_bar": -171, "desorption": {"log10_rate_constant_per_second": {"r²SCAN+rVV10": ["at once", "at once", "at once", "at once"], "rev-vdW-DF2": ["at once", "at once", "at once", "at once"], "optB88-vdW": [11.6, 12.6, "at once", "at once"], "HSE06-D3(BJ)": [12.3, "at once", "at once", "at once"], "ωB97M-V": [12.6, "at once", "at once", "at once"]}}, "log10_share_of_sites_taken_if_it_did_not_react": {"r²SCAN+rVV10": [-8.9, -9.7, -10.2, -10.5], "rev-vdW-DF2": [-9.8, -10.4, -10.8, -11.0], "optB88-vdW": [-7.4, -8.5, -9.2, -9.6], "HSE06-D3(BJ)": [-8.0, -9.0, -9.6, -10.0], "ωB97M-V": [-8.4, -9.3, -9.8, -10.2], "spread": [2.4, 1.9, 1.6, 1.4]}}, "reactions": [{"equation": "Ru(tmm)(CO)₃ → Ru(tmm)(CO)₂* + CO", "vibrations": "calculated", "over_its_transition_state_from_the_bound_molecule": {"log10_prefactor_per_second_at_250_C": 13.8, "arrhenius_activation_energy_eV_at_250_C": {"r²SCAN+rVV10": 1.88, "rev-vdW-DF2": 1.88, "optB88-vdW": 1.77, "HSE06-D3(BJ)": 1.86, "ωB97M-V": 1.65}, "log10_rate_constant_per_second": {"r²SCAN+rVV10": [-8.6, -4.3, -1.4, 0.7], "rev-vdW-DF2": [-8.6, -4.3, -1.4, 0.7], "optB88-vdW": [-7.3, -3.3, -0.5, 1.4], "HSE06-D3(BJ)": [-8.4, -4.1, -1.3, 0.8], "ωB97M-V": [-5.9, -2.1, 0.4, 2.3], "spread": [2.7, 2.2, 1.8, 1.6]}}, "log10_chance_that_a_colliding_molecule_reacts_before_it_leaves": {"r²SCAN+rVV10": [-21.7, -18.1, -15.7, -13.9], "rev-vdW-DF2": [-22.6, -18.9, -16.3, -14.5], "optB88-vdW": [-18.9, -15.9, -13.8, -12.3], "HSE06-D3(BJ)": [-20.6, -17.3, -15.0, -13.3], "ωB97M-V": [-18.5, -15.6, -13.5, -12.1], "spread": [4.1, 3.3, 2.8, 2.4]}, "log10_rate_per_site_per_second_if_it_were_the_only_reaction": {"r²SCAN+rVV10": [-17.4, -14.0, -11.6, -9.8], "rev-vdW-DF2": [-18.4, -14.7, -12.2, -10.4], "optB88-vdW": [-14.7, -11.7, -9.7, -8.2], "HSE06-D3(BJ)": [-16.4, -13.1, -10.9, -9.2], "ωB97M-V": [-14.3, -11.4, -9.4, -8.0], "spread": [4.1, 3.3, 2.8, 2.4]}}, {"equation": "Si–H* + Ru(tmm)(CO)₃ → Si–Ru(CO)₃(tmm·H)*", "vibrations": "calculated and estimated", "over_its_transition_state_from_the_bound_molecule": {"log10_prefactor_per_second_at_250_C": 13.8, "log10_rate_constant_per_second": {"r²SCAN+rVV10": [-16.4, -10.6, -6.7, -3.9], "rev-vdW-DF2": [-15.7, -10.1, -6.3, -3.5], "optB88-vdW": [-16.0, -10.3, -6.4, -3.6], "HSE06-D3(BJ)": [-15.9, -10.3, -6.4, -3.6], "ωB97M-V": [-18.6, -12.4, -8.2, -5.1], "spread": [2.9, 2.3, 1.9, 1.6]}}, "log10_rate_per_site_per_second_if_it_were_the_only_reaction": {"r²SCAN+rVV10": [-25.3, -20.3, -16.9, -14.4], "rev-vdW-DF2": [-25.5, -20.5, -17.0, -14.5], "optB88-vdW": [-23.4, -18.8, -15.6, -13.3], "HSE06-D3(BJ)": [-24.0, -19.2, -16.0, -13.6], "ωB97M-V": [-26.9, -21.6, -18.0, -15.4], "spread": [3.5, 2.8, 2.4, 2.1]}}]}, "run_times": ["placing of the adsorbate's starts, by geometry alone: 4 s on 4 vCPUs (Intel Xeon).", "relaxations with a learned potential, and not DFT, 2 runs (121 atoms): 2 to 46 s each on one shared H100.", "anneals by molecular dynamics, and relaxations with a learned potential, and not DFT, 3 runs (119 to 121 atoms): 29 to 72 s each on one shared H100.", "search for poses with the learned potential PET-MAD-S 1.6.0 and D3 (121 atoms): 1,387 s on 16 vCPUs (AMD EPYC).", "r²SCAN+rVV10 relaxation, with the learned potential PET-MAD choosing the steps, 12 runs (104 to 121 atoms): 33 to 376 s each on 16 vCPUs (AMD EPYC, Intel Xeon).", "r²SCAN+rVV10 single point, with a search for lower electronic states, 13 runs (104 to 121 atoms): 41 to 610 s each on 16 vCPUs (AMD EPYC, Intel Xeon).", "r²SCAN+rVV10 relaxation of a molecule in the DFT code, with the learned potential PET-MAD choosing the steps, 2 runs (2 to 17 atoms): 30 to 42 s each on 8 vCPUs (AMD EPYC, Intel Xeon).", "r²SCAN+rVV10 single point of a molecule in the DFT code, with a search for lower electronic states, 2 runs (2 to 17 atoms): 39 to 45 s each on 8 vCPUs (AMD EPYC, Intel Xeon).", "search for the step's paths with the learned potential PET-MAD and D3(BJ), 2 runs (121 atoms): 1,275 to 3,025 s each on 16 vCPUs (Intel Xeon).", "first guesses at the step's saddles with the learned potential PET-MAD and D3(BJ), 2 runs (121 atoms): 308 to 376 s each on 16 vCPUs (AMD EPYC, Intel Xeon).", "searches for saddles and their ends with a learned potential, and not DFT, 5 runs (121 atoms): 10 to 275 s each on one shared H100.", "turning groups about their bonds, with no energies: 4 s on 4 vCPUs (Intel Xeon).", "checks of the proposed structures with the learned potential PET-MAD and D3(BJ) (121 atoms): 94 s on 8 vCPUs (Intel Xeon).", "r²SCAN+rVV10 search for saddles and their ends in the DFT code, with the learned potential PET-MAD choosing the steps, 2 runs (121 atoms): 1,659 to 1,728 s each on 32 vCPUs (AMD EPYC).", "rev-vdW-DF2 single point of a molecule in the DFT code, with a search for lower electronic states, 2 runs (2 to 17 atoms): 36 to 63 s each on 8 vCPUs (AMD EPYC, Intel Xeon).", "optB88-vdW single point of a molecule in the DFT code, with a search for lower electronic states, 2 runs (2 to 17 atoms): 38 to 58 s each on 8 vCPUs (AMD EPYC, Intel Xeon).", "HSE06-D3(BJ) single point of a molecule in the DFT code, with a search for lower electronic states (17 atoms): 16 s on one H200.", "ωB97M-V single point of a molecule in the DFT code, with a search for lower electronic states (17 atoms): 24 s on one H200.", "rev-vdW-DF2 single point, with a search for lower electronic states, 5 runs (104 to 121 atoms): 40 to 192 s each on 16 vCPUs (AMD EPYC, Intel Xeon).", "optB88-vdW single point, with a search for lower electronic states, 5 runs (104 to 121 atoms): 39 to 141 s each on 16 vCPUs (AMD EPYC, Intel Xeon).", "HSE06-D3(BJ) single point, with a search for lower electronic states, 5 runs (104 to 121 atoms): 210 to 730 s each on 16 vCPUs (AMD EPYC, Intel Xeon).", "ωB97M-V single point, with a search for lower electronic states, 5 runs (104 to 121 atoms): 608 to 1,000 s each on 16 vCPUs (AMD EPYC, Intel Xeon).", "rev-vdW-DF2 single points on 4 structures in the DFT code, with a search for lower electronic states (121 atoms): 314 s on 16 vCPUs (Intel Xeon).", "optB88-vdW single points on 4 structures in the DFT code, with a search for lower electronic states (121 atoms): 441 s on 16 vCPUs (Intel Xeon).", "HSE06-D3(BJ) single points on 4 structures in the DFT code, with a search for lower electronic states (121 atoms): 1,068 s on 16 vCPUs (Intel Xeon).", "ωB97M-V single points on 4 structures in the DFT code, with a search for lower electronic states (121 atoms): 4,222 s on 16 vCPUs (AMD EPYC).", "search for the lowest product with the learned potential PET-MAD and D3(BJ) (121 atoms): 427 s on 16 vCPUs (Intel Xeon).", "r²SCAN+rVV10 search near a path's top in the DFT code, with the learned potential PET-MAD choosing the steps (121 atoms): 676 s on 16 vCPUs (Intel Xeon).", "HSE06-D3(BJ) single point of a molecule in the DFT code, with a search for lower electronic states (2 atoms): 50 s on 8 vCPUs (Intel Xeon).", "ωB97M-V single point of a molecule in the DFT code, with a search for lower electronic states (2 atoms): 115 s on 8 vCPUs (Intel Xeon).", "r²SCAN+rVV10 force constants by finite differences in the DFT code, 9 runs (104 to 121 atoms): 220 to 752 s each on 16 vCPUs (AMD EPYC, Intel Xeon).", "r²SCAN+rVV10 force constants by finite differences in the DFT code, 2 runs (2 to 17 atoms): 55 to 810 s each on 8 vCPUs (AMD EPYC)."]}